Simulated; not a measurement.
{"property": "formation energy and charge levels of a defect in a 2D semiconductor or insulator", "host": "monolayer h-BN (honeycomb)", "formula": "BN", "defect": "an adatom of Na", "symbol": "Na_ad", "series": ["Adatoms on monolayer h-BN, with what is put in changing", "Monolayers with Na as an adatom, with the host changing"], "method": "Plane-wave PAW DFT in our DFT code, on a free-standing monolayer that repeats only in its plane, with no symmetry and no vibrations. r²SCAN+rVV10 made 61 rough relaxations in a cell of 50 sites at one k-point, from different sites, remade bonds, random moves and net spins, and from the lowest neutral shapes among 120 relaxations in the learned potential PET-MAD and in another. r²SCAN+rVV10 relaxed the lowest few at each charge in the main cell of 162 sites at Γ, and HSE06, which has no dispersion here, relaxed the lowest few of those, and each charge's shape at the next. r²SCAN+rVV10 also tried HSE06's lowest. rev-vdW-DF2 relaxed only r²SCAN+rVV10's lowest, or failing that HSE06's. Each of these three functionals has its own lattice, which is held. Forces were brought under 0.025 eV/Å. The charges from −2 to +2 were tried. The screened hybrid is a single point on HSE06's structure. It is r²SCAN with a share of exact exchange that follows the sheet's calculated screening, from 18% at short range to 100% at long range. Spin–orbit coupling is only in the values that name it, which are single points with any moment along the normal. Each listed charge's lowest state in the main cell was tested by our DFT code's search for lower electronic states. A charged cell is corrected to a lone defect by our own form of the dielectric-slab correction (after Komsa and others, Phys. Rev. X 4, 031044), with r²SCAN+rVV10's static polarisabilities and the far atoms' potentials.", "lab_check_and_known_error": "This kind missed its lab check for levels, sites and ionisation energies, and passed it for the type of doping. The levels were measured by tunnelling in Mo and W dichalcogenides on substrates, while these sheets are free, and are themselves uncertain by 0.1 to 0.35 eV. With spin–orbit shifts added, HSE06's one-electron levels missed 21 measured depths by 0.30 eV on average (14% of the gap, against a mark of 10%), mostly by being shallower, and ordered 87% of clearly different pairs rightly. Its charge transition levels missed 12 by 0.29 eV (15%), the screened hybrid's by 0.27 (14%), and both ordered only 55% rightly. HSE06 had the measured type of doping in 24 of 26 cases, and the site, shape or spin in 10 of 14, some of them measured on thicker crystals, and two hosts' ionisation energies missed by 3% on average. Before doubtful measurements were set aside those were 25 of 29, 10 of 15 and, for three hosts, 6%. No formation energy was checked against a measurement. In r²SCAN+rVV10, and mostly in Mo and W dichalcogenides, a cell about twice as large moved formation energies and levels by 0.02 eV on average (under 1% of the mean energy or gap), though a shallow carrier's can move by 0.2. In that functional VASP repeated 49 formation energies to 0.02 eV on average (0.7% of their mean size), and 99 levels to under 0.01 eV (0.3% of the gap). In 59 cases from across this kind, a search with three times the starts found an HSE06 state that was over 0.1 eV lower (4% of a typical gap) at 10 of 195 charges, by up to 0.85 eV, though at none in a Mo or W dichalcogenide.", "definitions": "A defect counts as named while its guests stay near their sites and no other atom leaves its own by most of a bond. Other defects of the same atoms, such as swaps, weren't searched in full. Charge transition levels are thermodynamic, between the lowest shapes and spins found at each charge, and include the weakly screened energy of charging a sheet in vacuum. Of the band gaps, only the screened hybrid's and G₀W₀'s have that energy too, so a level just beyond another method's edge (a negative depth) can be inside a free sheet's gap. The screened hybrid's depths can be a few tenths of an eV too large, as its gap is mostly wider than G₀W₀'s and lacks spin–orbit coupling. A substrate or a dielectric would narrow the gap, and make donors and acceptors shallower. A carrier spreads over the cell if its mean weight on the outer half of the atoms is over 60% of that on all. A charge that is only such a carrier isn't counted, and a method that doesn't hold a charge has no value for its levels. A defect that is positive at mid-gap acts as a donor, and one that is negative as an acceptor, while a neutral one may still be a deep trap. There two charges are given where a level lies within 0.1 eV, and a neutral defect's spread carrier counts as given up. The screening length is 2π times the in-plane polarisability. One-electron levels are Kohn–Sham eigenvalues above that method's valence band, aligned by the far atoms with no charge correction. They're among the ten bands on either side of the last filled one, less those that spread over the cell. Without spin or spin–orbit coupling each holds two electrons. HSE06's solid reservoirs have r²SCAN+rVV10's cells, which are scaled to its own minimum unless they hold layers, chains or molecules. In a limit that is rich in one of the host's elements, the monolayer sets the other's, and no further compound is considered. A method in which the monolayer is unstable against its elements has no such limits. Heights count from the bent sheet, and nearest atoms are in Å from the defect's middle, with z along the normal. Moments are Hirshfeld's. A small v is a vacancy.", "notes": ["The bottom of this sheet's conduction band is a weakly bound state near the vacuum level, so depths from it are less sure.", "Na_ad(0) has its shortest bond at 3.61 Å in r²SCAN+rVV10, which has dispersion, against HSE06's 4.31.", "At the charge +2, r²SCAN+rVV10 didn't hold a further hole at the defect.", "At the charge -1 an atom drifted away from the sheet in at least one method, so the levels and the stable charges leave it out.", "At the charge -2, r²SCAN+rVV10 didn't hold a further electron at the defect."], "host_values": {"lattice_constants_Å": {"HSE06": [2.495], "r²SCAN+rVV10": [2.499], "rev-vdW-DF2": [2.509]}, "bonds_in_HSE06_Å": {"B–N": [1.44]}, "band_gap_eV": {"HSE06": 5.67, "screened hybrid": 7.72, "r²SCAN+rVV10": 5.21, "rev-vdW-DF2": 4.36, "r²SCAN+rVV10 with spin–orbit coupling": 5.21, "G₀W₀ from r²SCAN, on HSE06's structure": 7.34}, "valence_band_from_the_vacuum_eV": {"HSE06": -6.57, "screened hybrid": -7.85, "r²SCAN+rVV10": -6.04, "rev-vdW-DF2": -5.97, "r²SCAN+rVV10 with spin–orbit coupling": -6.04}, "static_screening_length_in_r²SCAN+rVV10_Å": 8.6, "formation_energy_eV_per_formula_unit": {"HSE06": -2.67, "r²SCAN+rVV10": -2.69, "rev-vdW-DF2": -2.55}}, "formation_energy_when_neutral_eV": {"from bcc Na": {"HSE06": 1.04, "r²SCAN+rVV10": 1.0, "rev-vdW-DF2": 0.87}}, "energy_released_as_the_free_neutral_atom_joins_the_sheet_eV": {"HSE06": 0.01, "r²SCAN+rVV10": 0.14, "rev-vdW-DF2": 0.15}, "charge_with_the_Fermi_level_at_mid_gap": {"HSE06": "0", "screened hybrid": "+1", "r²SCAN+rVV10": "0", "rev-vdW-DF2": "0"}, "charges_stable_within_the_gap": {"HSE06": [1, 0], "screened hybrid": [1, 0]}, "charge_transition_levels": [{"transition": "(+1/0)", "from_the_vacuum_eV": {"HSE06": -3.85, "screened hybrid": -3.81, "r²SCAN+rVV10": -3.74, "rev-vdW-DF2": -4.1, "r²SCAN+rVV10 with spin–orbit coupling": -3.74}, "above_the_valence_band_eV": {"HSE06": 2.71, "screened hybrid": 4.04, "r²SCAN+rVV10": 2.3, "rev-vdW-DF2": 1.87, "r²SCAN+rVV10 with spin–orbit coupling": 2.3}, "below_the_conduction_band_eV": {"HSE06": 2.95, "screened hybrid": 3.68, "r²SCAN+rVV10": 2.91, "rev-vdW-DF2": 2.49, "r²SCAN+rVV10 with spin–orbit coupling": 2.91}}], "agreement_of_the_methods": "HSE06, r²SCAN+rVV10 and rev-vdW-DF2 agree on the sign of the formation energy from the elements, and span 0.17 eV, or 16% of the largest. HSE06, screened hybrid, r²SCAN+rVV10 and rev-vdW-DF2 disagree on its charge at mid-gap. From the vacuum, the 4 functionals' (+1/0) levels span 0.36 eV, or 6% of HSE06's gap.", "states": [{"charge": 1, "method": "HSE06", "net_spin_μB": 0, "structure": "One Na lies 2.28 Å from the sheet's middle plane, in a hollow, with 3 N at 2.65 Å and 3 B at 2.73 Å.", "Bader_charges_e": ["Na +0.94"], "one_electron_levels_in_the_gap_eV": {"HSE06": ["3.71: empty, 76% on Na, 13% on N, 11% on B", "5.37 (×2): empty, 59% on B, 27% on N, 13% on Na", "5.59 (×2): empty, 43% on B, 34% on N, 23% on Na"], "r²SCAN+rVV10 with spin–orbit coupling": ["3.53 (×2): empty", "4.64 (×4): empty", "5.00 (×2): empty", "5.10 (×4): empty", "5.15 (×4): empty"]}, "charge_correction_eV": 1.02, "nearest_atoms": ["Na 0.00 0.00 2.38", "N 1.25 0.72 0.15", "N -1.25 0.72 0.15", "N 0.00 -1.44 0.15", "B 1.26 -0.73 0.07", "B 0.00 1.46 0.07", "B -1.26 -0.73 0.07"]}, {"charge": 0, "method": "HSE06", "net_spin_μB": 1, "structure": "One Na lies 4.31 Å from the sheet's middle plane, in line with a site of N along the normal, with 1 N at 4.31 Å and 3 B at 4.51, 4.54 and 4.59 Å. No covalent bond's length joins the Na to the sheet.", "largest_moments_μB": ["Na 0.90"], "Bader_charges_e": ["Na +0.05"], "one_electron_levels_in_the_gap_eV": {"HSE06": ["3.36: up, filled, 90% on Na, 5% on B, 5% on N", "5.65 (×2): up, empty, 57% on Na, 21% on B, 21% on N", "4.93: down, empty, 70% on Na, 15% on N, 14% on B"], "r²SCAN+rVV10 with spin–orbit coupling": ["3.01: filled", "4.22: empty", "5.03 (×2): empty"]}, "nearest_atoms": ["Na 0.00 0.00 4.31", "N -0.09 0.11 0.00", "B -0.09 -1.33 0.00", "B 1.15 0.83 0.00", "B -1.34 0.83 0.00"]}], "run_times": ["r²SCAN+rVV10 single point in our DFT code (50 atoms): 9 s on 4 vCPUs (AMD EPYC).", "r²SCAN+rVV10 rough relaxations of the search, up to eight in turn, in our DFT code, 15 runs (51 atoms): 60 to 2,292 s each on 4 vCPUs (AMD EPYC, Intel Xeon).", "relaxations with a learned potential, and not DFT (51 atoms): 4 s on one shared H100.", "relaxations with the learned potential PET-MAD, and not DFT (51 atoms): 117 s on 16 vCPUs (AMD EPYC).", "r²SCAN+rVV10 single point in our DFT code, 5 runs (162 to 163 atoms): 28 to 76 s each on 16 vCPUs (AMD EPYC).", "r²SCAN+rVV10 relaxation in our DFT code, 6 runs (163 atoms): 81 to 2,303 s each on 16 vCPUs (AMD EPYC, Intel Xeon).", "HSE06 single point in our DFT code (162 atoms): 16 s on one H200.", "HSE06 relaxation in our DFT code, 6 runs (163 atoms): 16 to 48 s each on one H200.", "HSE06 search for a lower electronic state in our DFT code, 3 runs (163 atoms): 32 to 36 s each on one H200.", "r²SCAN+rVV10 search for a lower electronic state in our DFT code, 3 runs (163 atoms): 89 to 467 s each on 16 vCPUs (AMD EPYC).", "screened hybrid single point in our DFT code (162 atoms): 33 s on one H200.", "screened hybrid single point with a search for a lower electronic state in our DFT code, 3 runs (163 atoms): 33 to 89 s each on one H200.", "rev-vdW-DF2 single point in our DFT code (162 atoms): 27 s on 16 vCPUs (AMD EPYC).", "rev-vdW-DF2 relaxation with a search for a lower electronic state in our DFT code, 3 runs (163 atoms): 95 to 648 s each on 16 vCPUs (AMD EPYC).", "r²SCAN+rVV10 spin–orbit single point in our DFT code (162 atoms): 14 s on one H200.", "r²SCAN+rVV10 spin–orbit single point with a search for a lower electronic state in our DFT code, 2 runs (163 atoms): 12 to 21 s each on one H200.", "r²SCAN+rVV10 spin–orbit single point with a search for a lower electronic state in our DFT code (163 atoms): 13 s on one H100."]}